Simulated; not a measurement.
{"property": "core-level binding energies and their shifts (XPS)", "surface": "hydroxylated α-Al₂O₃(0001), with 15.3 bridging OH per nm²", "species": "What this step leaves on the surface.", "step": "Co-reactant's ligand exchange, on hydroxylated α-Al₂O₃(0001), with 15.3 bridging OH per nm²: first AlCl₃ monomer binds at O–H and loses Cl as HCl; and in this step H₂O replaces the grafted group's Cl with OH, releasing HCl", "equation": "O–AlCl₂* + H₂O → O–AlCl(OH)* + HCl", "notation": "A star marks what is bound to the surface. The atoms before a grafted atom count the surface's hydrogens that its ligands have taken, and it may be bonded to more.", "molecules": ["AlCl₃, aluminium trichloride", "H₂O, water", "HCl, hydrogen chloride"], "structure_from": "r²SCAN+rVV10 in our DFT code relaxed it, after a search with a learned potential. In that functional the step's energy is +0.21 eV, where a negative one is downhill. That doesn't show that the step occurs, and the product may have lower forms.", "series": ["Core levels after a step on several surfaces: first AlCl₃ monomer binds at X–H and loses Cl as HCl; and in this step H₂O replaces the grafted group's Cl with OH, releasing HCl, changing the surface", "Core levels after a step on hydroxylated α-Al₂O₃(0001), with 15.3 bridging OH per nm²: first MCl₃ binds at O–H and loses Cl as HCl; and in this step H₂O replaces the grafted group's Cl with OH, releasing HCl, changing the central atom M", "Core levels after a step on hydroxylated α-Al₂O₃(0001), with 15.3 bridging OH per nm²: first AlL₃ binds at O–H and loses L as HL; and in this step H₂O replaces the grafted group's L with OH, releasing HL, changing the ligand L", "Core levels after a step on hydroxylated α-Al₂O₃(0001), with 15.3 bridging OH per nm²: H₂O replaces one Cl of grafted AlCl₃ monomer, changing the number of ligands lost to the surface before"], "slab": "The slab was cut from the bulk crystal, with 4 Al–O₃–Al layers, of which the lowest is held. Each outer Al was replaced by three H. Its back is bare and relaxed. Here its cell has 50 Al, 85 O, 21 H and Cl in all, on 1.37 nm², which makes 0.73 of the added species per nm².", "definition": "A binding energy is the energy that takes one electron out of that atom's core shell, with the other electrons relaxed and the nuclei held, as in the main line of an X-ray photoelectron spectrum (XPS). It counts from the clean face's vacuum level, with the substrate's own lines held where they are on the clean face, as spectra are aligned in practice. A measured spectrum counts from the sample's Fermi level, and so lies several eV lower, so it's the distances between the lines here, the substrate's included, that compare with one. A shift is this line less the other, so that a positive one is a higher binding energy. Its initial-state part is the change in the depth of the shell's Kohn–Sham level without a hole, and its final-state part is the rest, which is negative where the hole is better screened. Satellites, multiplets and vibrations are left out.", "method": "Plane-wave PAW DFT in VASP 6.6.1, in r²SCAN, HSE06 and PBEsol, all on that one structure, with a cutoff of 450 eV, real-space projectors, Gaussian smearing of 0.05 eV, the Γ point, and the Coulomb kernel cut off across the vacuum. The PAW files are Al_GW, O, H and Cl_GW. Each energy is the difference of two self-consistent total energies, with and without the hole (ΔSCF). The hole is spherical and has no spin, and the rest of the core is frozen. The runs have no spin. The electron leaves the slab. Our own classical correction turns the thin slab, with a hole in every cell, into a thick solid with one hole. It treats the hole as a charge in a layered dielectric (after Komsa and Pasquarello, Phys. Rev. Lett. 110, 095505, 2013), whose permittivity is the slab's own answer to a field in r²SCAN. With a hole the bands' fillings are held, with few or no empty bands, so VASP's warnings of too few bands and of their order are expected. The energy is minimised until a step gains under 3 meV, or for at most 16 steps (twice, if those still gain over 30), in PBEsol from the ground state's orbitals, and then in each other functional from the last one's. That aims at the state which grows out of the ground state, though where the hole pulls an empty level down, electrons can drift into it. Charges are Bader's, from critic2, and count the hole's own. They're only a rough guide to a shift, since a hole makes its atom's basin swell, and the border between two atoms of one element moves easily. So a species' gain of Bader electrons overstates what the hole draws from the slab, most of all where its atom is bonded to the surface. A bond here is a distance within about 0.4 Å of the sum of two covalent radii. For H that is 0.3 Å, so a line's fragment may be named without an H that bridges to the surface.", "scale": "The calculation gives only differences, so each functional is made to match one measured line of each element, which no shift depends on: Al 2p3/2 at 72.7 eV from the Fermi level in aluminium (as given by Preobrajenski et al., 2021), with HSE06 made to match r²SCAN on AlCl3 gas instead; Cl 2p3/2 at 207.39 eV in HCl gas (as given by Beach, 1985); O 1s at 539.9 eV in H2O gas (as given by Ozaki et al., 2016). ", "known_errors": "Our lab check was on OH, water and small molecules on oxides, half of them on TiO₂. r²SCAN missed 14 measured shifts between two lines of one element in one sample by 0.30 eV on average, or 11% of their mean size (HSE06 by 0.31 eV and PBEsol by 0.29 eV), and by 1.1 at most, and had the right sign in 14 of the 14 of 0.2 eV or more. It missed 4 distances between lines of unlike elements by 0.34 eV on average, or 0.16% (HSE06 by 0.26 eV and PBEsol by 0.53 eV), and by 0.5 at most. That met our own marks. It had no case like this one, with such a species on this sort of substrate, so these values' errors may be larger. The scale of Al is set in a metallic crystal, and carries over to other materials less well. On such scales r²SCAN's binding energies of gases were off from measurements by -0.1 to +0.1 eV for Sn, -1.2 to -0.3 eV for Ti, -1.1 to -0.3 eV for Cr, +0.3 to +0.4 eV for Fe and +0.2 to +0.9 eV for Co (at most 0.3%), and no other element was tested. A distance between such a line and another element's has that error too, and shifts between like compounds should be surer. On the molecules by which we chose the PAW files, r²SCAN's shifts differed on average from those of all-electron PySCF, whose whole core relaxes, by 0.15 eV for Al (6%; 6 molecules; 0.09 eV in the final-state part alone), 0.09 eV for Cl (3%; 7 molecules; 0.03 eV in the final-state part alone) and 0.03 eV for O (2%; 8 molecules; 0.05 eV in the final-state part alone). In tests on a few insulators and semiconductors, a line moved by 0.03 eV on average and 0.16 at most with the holes twice as far apart, at the same coverage (21 holes, in PBEsol); by 0.03 eV on average and 0.10 at most with a thicker slab (9 holes, in PBEsol); by 0.01 eV on average and 0.08 at most with a finer k-mesh (15 holes, in PBEsol); by 0.03 eV on average and 0.13 at most with a cutoff of 600 eV and exact projectors (9 holes, in r²SCAN). Between our thin slabs of one compound, the distance of the substrate's own lines from each other varies by up to about 0.4 eV (0.7 in SrTiO₃). No shift of a surface species from a free molecule was checked against measurements, and such a one also has the error of the face's vacuum level. The lines are for this coverage, and include the field of the species in the other cells. In three PBEsol tests outside metals, a quarter of the coverage moved a line by 0.14 to 0.37 eV, or 14 to 27% of the species' change to the vacuum level. A line also depends on its structure: bonds 0.02 Å shorter moved one molecule's Hf 4f by 0.22 eV.", "substrate": {"about": "Its own lines are of a hole on one atom near the clean slab's middle, which is only 4 Å under its outermost atoms, moved by their initial-state shifts to the mean of that element's atoms there.", "binding_energy_eV": {"Al 2p3/2": {"r²SCAN": 77.52, "HSE06": 77.42, "PBEsol": 77.28}, "O 1s": {"r²SCAN": 534.24, "HSE06": 534.16, "PBEsol": 534.34}}, "standard_deviation_of_those_atoms'_levels_in_r²SCAN_eV": {"Al": 0.13, "O": 0.04}, "electronic_permittivity_in_the_slab's_middle_in_r²SCAN": 3.1, "change_of_the_vacuum_level_from_the_clean_face's_in_r²SCAN_eV": 0.99}, "lines": [{"line": "Al 2p3/2", "atom": "Al1", "which_is": "Al in AlClHO, bonded to O and Cl, and to 3 O of the surface", "atoms_like_it_with_itself": 1, "bond_lengths_ang": {"O": [1.78], "Cl": [2.33], "surface O": [1.73, 1.91, 1.99]}, "height_over_the_clean_face's_outermost_heavy_atom_ang": 1.0, "binding_energy_eV": {"r²SCAN": 78.22, "HSE06": 78.16, "PBEsol": 78.0}, "shifts": [{"from": "the substrate's own line", "eV": {"r²SCAN": 0.7, "HSE06": 0.74, "PBEsol": 0.72}, "initial-state_part_in_r²SCAN_eV": 0.35, "final-state_part_in_r²SCAN_eV": 0.35}, {"from": "free AlCl3's Al bonded to 3 Cl", "eV": {"r²SCAN": -4.42, "HSE06": -4.48, "PBEsol": -4.4}, "initial-state_part_in_r²SCAN_eV": -3.63, "final-state_part_in_r²SCAN_eV": -0.79}], "in_r²SCAN": {"bader_charge_without_and_with_the_hole_e": [2.48, 2.87], "species'_gain_of_bader_electrons_with_the_hole": 0.34, "correction_for_the_hole's_images_already_included_eV": 2.33}}, {"line": "Cl 2p3/2", "atom": "Cl2", "which_is": "Cl in AlClHO, bonded to Al", "atoms_like_it_with_itself": 1, "bond_lengths_ang": {"Al": [2.33]}, "hydrogen_bonds": ["accepted from O, 2.17 Å from the H"], "height_over_the_clean_face's_outermost_heavy_atom_ang": 2.6, "binding_energy_eV": {"r²SCAN": 202.43, "HSE06": 202.38, "PBEsol": 202.51}, "shifts": [{"from": "free AlCl3's Cl bonded to Al", "eV": {"r²SCAN": -4.0, "HSE06": -4.05, "PBEsol": -3.94}, "initial-state_part_in_r²SCAN_eV": -2.94, "final-state_part_in_r²SCAN_eV": -1.06}], "in_r²SCAN": {"bader_charge_without_and_with_the_hole_e": [-0.83, 0.0], "species'_gain_of_bader_electrons_with_the_hole": 0.14, "correction_for_the_hole's_images_already_included_eV": 2.51}}, {"line": "O 1s", "atom": "O3", "which_is": "O in AlClHO, bonded to H and Al", "atoms_like_it_with_itself": 1, "bond_lengths_ang": {"H": [0.96], "Al": [1.78]}, "hydrogen_bonds": ["accepted from O, 2.03 Å from the H"], "height_over_the_clean_face's_outermost_heavy_atom_ang": 2.2, "binding_energy_eV": {"r²SCAN": 535.25, "HSE06": 535.17, "PBEsol": 535.32}, "shifts": [{"from": "the substrate's own line", "eV": {"r²SCAN": 1.01, "HSE06": 1.01, "PBEsol": 0.98}, "initial-state_part_in_r²SCAN_eV": 0.08, "final-state_part_in_r²SCAN_eV": 0.93}, {"from": "free H2O's O bonded to 2 H", "eV": {"r²SCAN": -4.65, "HSE06": -4.73, "PBEsol": -4.58}, "initial-state_part_in_r²SCAN_eV": -2.24, "final-state_part_in_r²SCAN_eV": -2.41}], "in_r²SCAN": {"bader_charge_without_and_with_the_hole_e": [-1.46, -0.87], "species'_gain_of_bader_electrons_with_the_hole": 0.14, "correction_for_the_hole's_images_already_included_eV": 2.47}}, {"line": "O 1s", "atom": "O4", "which_is": "surface O bonded to H and 2 Al, and to Al of the species", "atoms_like_it_with_itself": 2, "bond_lengths_ang": {"H": [0.97], "Al": [1.9, 2.0], "species Al": [1.99]}, "height_over_the_clean_face's_outermost_heavy_atom_ang": 0.0, "binding_energy_eV": {"r²SCAN": 536.58, "HSE06": 536.5, "PBEsol": 536.56}, "shifts": [{"from": "the substrate's own line", "eV": {"r²SCAN": 2.34, "HSE06": 2.35, "PBEsol": 2.22}, "initial-state_part_in_r²SCAN_eV": 1.57, "final-state_part_in_r²SCAN_eV": 0.77}], "in_r²SCAN": {"bader_charge_without_and_with_the_hole_e": [-1.52, -0.95], "range_of_the_like_atoms'_initial-state_shifts_from_this_one_eV": [0.0, 0.22], "correction_for_the_hole's_images_already_included_eV": 2.21}}, {"line": "O 1s", "atom": "O5", "which_is": "surface O bonded to 2 Al, and to Al of the species", "atoms_like_it_with_itself": 1, "bond_lengths_ang": {"Al": [1.78, 1.87], "species Al": [1.73]}, "height_over_the_clean_face's_outermost_heavy_atom_ang": 0.0, "binding_energy_eV": {"r²SCAN": 534.05, "HSE06": 533.96, "PBEsol": 534.15}, "shifts": [{"from": "the substrate's own line", "eV": {"r²SCAN": -0.19, "HSE06": -0.2, "PBEsol": -0.19}, "initial-state_part_in_r²SCAN_eV": -0.65, "final-state_part_in_r²SCAN_eV": 0.46}], "in_r²SCAN": {"bader_charge_without_and_with_the_hole_e": [-1.65, -0.93], "correction_for_the_hole's_images_already_included_eV": 2.2}}], "agreement_of_the_functionals": {"shifts_whose_sign_they_agree_on": 7, "shifts_whose_sign_they_disagree_on": 0, "their_mean_span": "0.08 eV, or 3% of the shifts' mean size"}, "clean_face's_top_atoms'_binding_energies_in_r²SCAN_eV": ["O bonded to H and 2 Al, 0.0 Å deep: 535.89", "Al bonded to 6 O, 0.9 Å deep: 77.47", "Al bonded to 6 O, 1.2 Å deep: 77.80", "O bonded to 4 Al, 2.2 Å deep: 534.48"], "structure": {"about": "In Å, with z along the outward normal. The atoms with lines are numbered, and the rest of the species and the slab's nearest atoms follow.", "cell_ang": [[12.576, 0.0, 0.0], [-6.288, 10.891, 0.0], [0.0, 0.0, 20.0]], "atoms": ["Al1 0.00 0.00 0.00", "Cl2 0.72 -1.48 1.65", "O3 -0.83 0.99 1.21", "O4 -0.07 1.75 -0.96", "O5 -1.09 -0.90 -0.99", "H -0.83 0.64 2.10", "H -0.14 2.26 -0.13", "Al -0.73 -2.42 -1.85", "Al -2.48 -0.38 -2.14", "Al -1.64 2.23 -1.89", "O 1.70 -0.33 -0.81", "Al 1.11 2.77 -2.22", "H -2.42 1.01 -0.06", "H 0.98 -2.69 -0.13", "H 2.20 -0.82 -0.13", "H -3.50 -1.09 -0.09", "O -2.09 -1.96 -3.12", "O 2.47 2.24 -0.98", "O -2.74 1.12 -0.97", "O -0.48 3.18 -3.11", "O 0.84 4.21 -0.98", "O -3.68 -1.34 -0.99", "O -1.33 0.80 -3.12", "H 1.24 3.94 -0.15", "O 0.42 -1.48 -3.14", "O 1.48 1.14 -3.09", "O 0.84 -2.88 -1.07", "O -1.85 -3.56 -0.98", "O -2.01 3.75 -0.97", "H -1.27 4.39 -0.95"]}, "run_times": ["the ground state of a slab in VASP, in PBEsol and then r²SCAN and then HSE06, with its answer to a field (157 atoms): 2,042 s on 16 vCPUs (Intel Xeon).", "a core hole of a slab in VASP, in PBEsol and then r²SCAN and then HSE06, 5 runs (157 atoms): 663 to 920 s each on 16 vCPUs (AMD EPYC, Intel Xeon)."]}